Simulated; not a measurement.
{"formula": "Li2AuTl", "space_group": "F-43m", "property": "Seebeck coefficient against doping and temperature", "of": {"carriers": "holes"}, "method": {"name": "Boltzmann equation at a constant relaxation time, on HSE06's bands with spin–orbit coupling, as our own script fitted them to its levels and r²SCAN's", "program": "The DFT code and BoltzTraP2 26.3.1", "known_error": "In our tests on five undoped semimetals at 300 K, it had the wrong sign in two, and missed the measured coefficients by 8 to 79 μV/K, while it gave another, Fe₂VAl, a false gap of about 1 eV. In later tests with the DFT code on ScAs and WSi₂, whose bands overlap by over 1 eV, it had the right signs, and missed their small coefficients by up to 7 μV/K. Our only test on a doped crystal whose bands overlap by over 0.1 eV in r²SCAN was Cu₃SbSe₄, which is really a semiconductor, and there it missed measured coefficients by up to 370 μV/K."}, "notes": ["Each mass is that of one parabolic band with as many holes and the same conductivity or Seebeck coefficient. Those are of the holes alone, and count the undoped crystal's own among them. The Seebeck mass is null where no such band was found.", "While one sign of carrier conducts, the coefficient depends on how the relaxation time changes with energy, and not on its length. The second set of values has scattering in proportion to the density of states, which in doped crystals missed measurements by more, nearly always falling short, and sometimes had the wrong sign. Among undoped semimetals it had the measured sign in CoSi, NbP, NbAs, TaAs and ScAs, but on r²SCAN's bands not in Fe₂VAl.", "Doping only moves the Fermi level in the static crystal's bands, which is crude at 10²¹ per cm³. Phonon drag and polarons are left out, and whether the crystal can be so doped or so heated isn't calculated.", "The remaining notes are on the crystal's structure and ground state.", "A real form can lie above another if it is made at high pressure or temperature. DFT can also misrank two forms, as r²SCAN puts rutile above anatase, and hcp Co above bcc."], "caution": "Some of these results are doubtful; see the notes after them.", "structure": {"cell": {"a": 6.584}, "sites": [["Li", "4a", 0, 0, 0], ["Li", "4c", 0.25, 0.25, 0.25], ["Au", "4b", 0.5, 0.5, 0.5], ["Tl", "4d", 0.75, 0.75, 0.75]], "relaxed_in": "r²SCAN", "starting_structure": "a measured one from the Crystallography Open Database"}, "values": {"net_doping_per_cm3": [1e+18, 1e+19, 1e+20, 1e+21], "seebeck_coefficient_microvolt_per_K": {"300 K": [0, 0, 0, 0], "600 K": [0, 0, 0, -1], "900 K": [-1, -1, -1, -1]}, "seebeck_coefficient_with_scattering_by_density_of_states_microvolt_per_K": {"300 K": [-2, -2, -2, -2], "600 K": [-3, -3, -3, -4], "900 K": [-5, -5, -5, -6]}, "conductivity_over_relaxation_time_1e18_per_ohm_m_s": {"300 K": [1100, 1100, 1100, 1100], "600 K": [1100, 1100, 1100, 1100], "900 K": [1100, 1100, 1100, 1100]}, "undoped_seebeck_coefficient_microvolt_per_K": {"300 K": 0, "600 K": 0, "900 K": -1}, "undoped_seebeck_coefficient_with_scattering_by_density_of_states_microvolt_per_K": {"300 K": -2, "600 K": -3, "900 K": -5}, "undoped_conductivity_over_relaxation_time_1e18_per_ohm_m_s": {"300 K": 1100, "600 K": 1100, "900 K": 1100}, "undoped_carriers_of_each_sign_per_cm3": {"300 K": 9.9e+21, "600 K": 1e+22, "900 K": 1e+22}, "fermi_level_below_the_valence_band_top_eV": {"300 K": [3.23, 3.23, 3.24, 3.29], "600 K": [3.23, 3.23, 3.24, 3.29], "900 K": [3.23, 3.23, 3.23, 3.29]}, "conductivity_mass_in_electron_masses": {"300 K": [0.42, 0.42, 0.42, 0.43], "600 K": [0.42, 0.42, 0.42, 0.44], "900 K": [0.42, 0.42, 0.42, 0.44]}, "seebeck_mass_in_electron_masses": {"300 K": [null, null, null, null], "600 K": [null, null, null, null], "900 K": [0.23, 0.23, 0.23, null]}, "overlap_of_these_bands_eV": 4.75}, "ground_state": {"method": "r²SCAN", "program": "dft", "energy_above_hull_meV_per_atom": 6, "magnetic_order": "none"}, "notes_on_the_results": {"notes": ["The bands are r²SCAN's, corrected by a fit to HSE06's own levels at 78 k-points. Near the edges the fit misses a point that is left out of it by about 14 meV, on average.", "The bands have an overlap of 4.75 eV, against an overlap of 4.24 eV in r²SCAN with spin–orbit coupling. A narrow gap or an overlap can change much with the method, and these results with it.", "Within 0.3 eV of their top, the valence bands have maxima at a point near k = (0.05, 0.05, 0.05) (8 valleys) and at Γ (one valley, 0.24 eV lower). Here k is in the reciprocal axes of the conventional cell. Near the valence band's top the fit misses one of HSE06's own levels by 37 meV, so a valley there may be only the fit's, and the holes' masses and coefficients may be well off. Valleys with a barrier of under 15 meV between them count as one.", "BoltzTraP2 interpolated the bands from 636 k-points that symmetry leaves distinct, and misses further points in and around the overlap by about 2 meV.", "If the real crystal has a gap, even HSE06 may leave it too narrow or closed, since the structure was relaxed without one, which can move the bonds that set it.", "The undoped crystal's own electrons and holes change the coefficient by 10 μV/K or more up to 10²⁰ per cm³ at 300 K, up to 10²¹ at 600 K and up to 10²¹ at 900 K, and the second set's often at heavier doping and lower temperature too. Those values, of which some even have their sign reversed, hang on the overlap, and on giving electrons and holes the same relaxation time.", "The undoped values hang on the overlap, and the coefficient above all on the assumption that electrons and holes have the same relaxation time.", "No doping that was calculated gives the coefficient the carriers' own sign, so they have no power factor.", "The remaining notes are on the crystal's structure and ground state.", "Another structure of this formula, one from the Materials Project in space group Fm-3m, lies 6 meV per atom below the crystal."]}, "run_times": {"this_property": ["r²SCAN+SOC single point with band energies, 4 runs (4 atoms, 9×9×9 k-mesh): from 10 s (bands at 14 k-points) to 13 s (bands at 29 k-points) on 4 vCPUs, summing to 45 s.", "r²SCAN+SOC single point with band energies, 3 runs (4 atoms, 9×9×9 k-mesh): from 8 s (bands at 243 k-points) to 13 s (bands at 246 k-points) on 16 vCPUs (AMD EPYC), summing to 34 s.", "Gaussian-process model of a hybrid's correction to the bands, 4 runs: 1 to 2 s each on 4 vCPUs (AMD EPYC), summing to 6 s.", "HSE06+SOC single point with band energies, 3 runs (4 atoms, 5×5×5 k-mesh, light settings): from 35 s (bands at 20 k-points) to 46 s (bands at 28 k-points) on 16 vCPUs (AMD EPYC), summing to 1.9 min.", "BoltzTraP2, band interpolation and Boltzmann transport (4 atoms, 10 bands, 636 irreducible k-points): 31 s on 4 vCPUs (AMD EPYC).", "BoltzTraP2, band interpolation and search for valleys (4 atoms, 10 bands, 636 irreducible k-points): 29 s on 4 vCPUs (AMD EPYC).", "Together these used 47 vCPU-minutes."]}}